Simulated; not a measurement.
{"formula": "CoSi64", "space_group": "R-3m", "property": "orbital make-up of the electronic states", "method": {"name": "r²SCAN, with Löwdin's projections of the states", "program": "our DFT code", "known_error": "In our tests on 61 crystals, our DFT code and VASP agreed within 0.05 eV on a centre and 1 point on a share nine times in ten, but another choice of orbitals often changes a share by 10 to 60% of itself, and typically moves a centre by 0.1 eV, or by 0.3 for an early metal's d and 0.7 for a metal's p."}, "notes": ["Our DFT code projects the states on free atoms' orbitals, made orthogonal by Löwdin's method, and our own script averages over energy, so counts and shares are approximate.", "A shell's centre is the mean energy of the middle 80% of its filled states, over all its element's atoms, and its marks are the means around their 10% and 90% points. Its count includes its share of the bonds, so a formally empty shell has one too.", "Energies are from the valence-band top, and states are counted down to −12 eV, or −17 for Si 3p. A shell may have gaps between its marks, so its centre is a mean and needn't be a level. Weight in a distant band can pull a mark far out, and the centre too.", "The shares of the highest filled and the lowest empty state are means over any states that are degenerate with them. Those within 0.3 eV can differ, since a flatter band nearby can outweigh that state.", "The rest of the states lies in shells that aren't named, such as most elements' outer s, or in no orbital, as between the atoms. At the lowest empty state it is so large that the named shells are a poor description. Most metals' empty p shells aren't projected on, so their neighbours' counts and shares take in part of that weight.", "The remaining notes are on the crystal's structure and ground state.", "r²SCAN puts the magnetic metals Cr, Fe and Co too low in energy beside many of their compounds, so one that has been made can seem unstable, most of all where that element is among its competing phases.", "In an intermetallic compound, boride, carbide or silicide of a transition metal, the gap in r²SCAN can be too wide as well as too narrow.", "r²SCAN can choose the wrong magnetic order, or give one to a crystal that really has none."], "caution": "The crystal's structure or ground state is in some doubt; see the notes after the results.", "structure": {"cell": {"a": 15.419, "c": 18.889}, "sites": [["Co", "3a", 0, 0, 0], ["Si", "6c", 0, 0, 0.1865], ["Si", "6c", 0, 0, 0.3117], ["Si", "18h", 0.0832, 0.9168, 0.3538], ["Si", "18h", 0.0831, 0.9169, 0.4788], ["Si", "18h", 0.0839, 0.9161, 0.8538], ["Si", "18h", 0.0857, 0.9143, 0.9786], ["Si", "18h", 0.1672, 0.8328, 0.0228], ["Si", "18h", 0.1666, 0.8334, 0.1474], ["Si", "36i", 0.0003, 0.2504, 0.8118], ["Si", "36i", 0.0002, 0.2501, 0.687]], "relaxed_in": "r²SCAN", "starting_structure": "a calculated one from the Open Quantum Materials Database"}, "values": {"filled_shells": {"Co 3d": {"electrons_per_atom": 8.1, "centre_eV": -2.19, "lower_mark_eV": -4.5, "upper_mark_eV": -0.6}, "Si 3p": {"electrons_per_atom": 2.8, "centre_eV": -4.04, "lower_mark_eV": -8.9, "upper_mark_eV": -1.6}}, "shares_within_0.3_eV_of_the_valence_band_top_percent": {"Si 3p": 63, "Co 3d": 30, "the rest": 8}, "shares_within_0.3_eV_of_the_conduction_band_bottom_percent": {"Si 3p": 38, "Co 3d": 29, "the rest": 34}, "shares_of_the_highest_filled_state_percent": {"Si 3p": 70, "Co 3d": 22, "the rest": 8}, "shares_of_the_lowest_empty_state_percent": {"Si 3p": 39, "Co 3d": 16, "the rest": 45}, "other_spins_edge_below_the_valence_band_top_eV": 0.16, "other_spins_edge_above_the_conduction_band_bottom_eV": 0.01, "top_and_bottom_have_opposite_spins": false}, "ground_state": {"method": "r²SCAN", "program": "our DFT code", "energy_above_hull_meV_per_atom": 44, "magnetic_order": "ferromagnetic", "kind_of_order_is_decided_in_this_method": false}, "notes_on_the_results": {"notes": ["The remaining notes are on the crystal's structure and ground state.", "The magnetic order is undecided, since the lowest states are too close to rank with confidence. The spins lie 10.9 Å or more apart and hardly couple, so they would be paramagnetic at all but the lowest temperatures.", "The gap depends on the order: in r²SCAN and on the same k-points, another state, with opposed spins and no net moment, has a gap that is 0.06 eV wider."]}, "run_times": {"this_property": ["Our DFT code, r²SCAN single point with density of states (65 atoms, 3×3×3 k-mesh, 5×5×5 k-mesh for the density of states, spin-polarised): 3.0 min on 16 vCPUs (AMD EPYC)."]}}